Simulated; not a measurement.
{"formula": "Ag2CdSnSe2S2", "space_group": "Fmm2", "property": "point defect", "of": {"defect": "Fe on Sn's site"}, "method": {"name": "HSE06 supercell at one k-point, with the atoms held where r²SCAN+rVV10 left them after a search in PBEsol, and corrected for its size", "program": "VASP 6.6.1, with our DFT code for the band gap and the permittivities, and pydefect 0.10.1 for the correction", "known_error": "Twelve levels of V to Ni in five semiconductors, none an oxide or halide, lay 0.2 eV too near the valence band on average and up to 0.75."}, "notes": ["Where Fe has a partly filled d or f shell, its levels are less sure, since its structures and spins come from semilocal functionals, and a hybrid too can misplace such a shell.", "Only the nearest neighbours are listed, so longer bonds may be left out.", "The remaining notes are on the crystal's structure and ground state.", "r²SCAN+rVV10 puts Cu's and Ag's filled d levels too high, so such a compound's gap is typically 0.6 to 1.1 eV too narrow, and can close."], "caution": "Some of these results are doubtful; see the notes after them.", "structure": {"cell": {"a": 8.147, "b": 8.372, "c": 12.096}, "sites": [["Ag", "8b", 0.25, 0.25, 0], ["Cd", "4a", 0, 0, 0.2307], ["Sn", "4a", 0, 0, 0.7364], ["Se", "8c", 0, 0.2445, 0.8604], ["S", "8d", 0.2376, 0, 0.6143]], "relaxed_in": "r²SCAN+rVV10", "starting_structure": "a calculated one from the Open Quantum Materials Database"}, "values": {"host_band_gap_eV": 0.91, "stable_charges": [0, -1], "transition_levels": [{"charges": "0/-1", "above_valence_band_eV": null, "below_conduction_band_eV": null}]}, "ground_state": {"method": "r²SCAN+rVV10", "program": "our DFT code", "energy_above_hull_meV_per_atom": 24, "magnetic_order": "none"}, "notes_on_the_results": {"notes": ["Charges from +2 to −4 were calculated, in a supercell of 48 atoms whose images lie 11.1 Å apart. There, at one mean-value k-point, away from Γ, VASP relaxed 34 defect structures with PBEsol, and then, with r²SCAN+rVV10, the best at each charge that the defect held. A relaxation stops, often at its first step in the second functional, once it is predicted to gain under 4 meV more in the first or 8 meV in the second, and that gain is counted. One that runs out of steps may have up to 50 meV left. The size correction (after Kumagai and Oba) uses a static permittivity of 9.5 to 10.8 by axis, from our DFT code's perturbation theory with r²SCAN. That functional gives this crystal a direct gap of only 0.35 eV, so the permittivity is a rough one, from a coarse k-mesh that avoids the points of high symmetry.", "VASP then ran HSE06 on four of the defect's structures and on the perfect cell, with the atoms held. Those are the states that were stable in r²SCAN or might become so, with any other spin that lay lowest in PBEsol but that neither of the two could hold, and the hybrid hasn't tested any other charge. The valence-band top is the perfect cell's highest level, moved by r²SCAN's step from its k-point to the true top, and the gap of 0.9 eV is HSE06's by our DFT code. These values leave out spin–orbit coupling, which hardly changes the ground state's gap.", "A carrier is widely spread in the hybrid. In so small a cell its exchange with itself and the size correction then make its level too deep, so that isn't settled. In our tests such acceptors came out 0.15 to 0.35 eV deeper than measured.", "As the Fermi level rises through the gap, the defect's charge goes from 0 to −1. (0/−1) isn't settled, and came out 0.10 eV above the valence-band top and 0.81 eV below the conduction-band bottom. No positive state was found to be stable in the gap (though the crossing (+1/0) lies only 0.13 eV inside the valence band).", "Counting from the valence-band top, the study from r²SCAN+rVV10's energies, in the same gap, has (0/−1) at 0.08 eV.", "At a charge of −1, with five unpaired electrons and 85% of the atoms' spin on one Fe, it has 2 S at 2.27 Å and 2 Se at 2.40 Å, where Sn had 2 S at 2.43 Å and 2 Se at 2.54 Å. At a charge of 0, with four unpaired electrons and 86% of the atoms' spin on one Fe, it has 2 S at 2.26 Å and 2 Se at 2.38 Å, where Sn had 2 S at 2.43 Å and 2 Se at 2.54 Å.", "At a charge of 0 a carrier has a wide orbital, which in so small a cell gains up to 0.11 eV too much by exchange with itself, so it may be bound that much less.", "These further numbers aren't settled. A state at a charge of −4 isn't counted, since a carrier is held only weakly or loosely, and a distortion that wasn't calculated might trap it. If it is counted, then by HSE06's own states, at +1, 0, −1 and −4, the uncounted state at a charge of −4 misses being stable by 3.76 eV. The energy of so spread an electron depends on the cell. At its one k-point, the perfect crystal's lowest empty level lies 1.03 eV above the conduction-band bottom, and the electron gains up to 0.11 eV by exchange with itself."]}, "run_times": {"this_property": ["Our DFT code, r²SCAN single point, 2 runs (8 atoms): 11 s (45 k-points) and 28 s (180 k-points) on 4 vCPUs (AMD EPYC).", "Our DFT code, r²SCAN single point with band energies, 3 runs (8 atoms, 128 k-points): from 12 s (bands at 4 k-points) to 45 s (bands at 110 k-points) on 4 vCPUs (AMD EPYC), summing to 77 s.", "Our DFT code, HSE06 single point with band energies (8 atoms, 75 k-points, bands at 1 k-point): 93 s on 16 vCPUs (AMD EPYC).", "Our DFT code, HSE06 single point (8 atoms, 75 k-points): 62 s on 16 vCPUs (AMD EPYC).", "Our DFT code, r²SCAN single point with band energies (8 atoms, 5×5×5 k-mesh, bands at 4 k-points): 15 s on 4 vCPUs (AMD EPYC).", "Our DFT code, r²SCAN DFPT permittivity and Born charges with their ground state (8 atoms, 45 k-points): 8.3 min on 4 vCPUs (AMD EPYC).", "Our DFT code, r²SCAN DFPT Γ-point phonons with their ground state (8 atoms, 45 k-points): 12 min on 16 vCPUs (AMD EPYC).", "pydefect, finite-size charge corrections, 42 runs: 1 to 3 s each on 4 vCPUs, summing to 90 s.", "Its runs, timed or not, include those on the perfect crystal, and the semilocal search for the defect's structures."]}}